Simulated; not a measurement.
{"formula": "Fe2ZrI8", "space_group": "C2/m", "property": "Bader charges", "method": {"name": "r²SCAN+U+rVV10 (U = 2.5 eV on Fe), with Bader's analysis of the density", "program": "our DFT code", "known_error": "In our tests on over 100 crystals, our DFT code's and VASP's mean charges of an element differed by 0.01 e in the median, and by about 0.3 e at most, in perchlorates, where our DFT code's match a calculation with all the electrons."}, "notes": ["Sites are numbered by element in the order of the structure's list, and are given only where an element's atoms differ by 0.05 e or more.", "A Bader charge is not an oxidation state: in a salt it's usually smaller, and in an alloy it also counts how the atoms share the space.", "Our own script averages the atoms' charges, and gives any maximum of the density on a bond between two like atoms of a non-metal or metalloid to those atoms.", "The values leave out spin–orbit coupling.", "The remaining notes are on the crystal's structure and ground state.", "In our tests on five chlorides and bromides, the gap in r²SCAN with a U was up to 1.5 eV too narrow.", "With spin–orbit coupling a gap in r²SCAN+U+rVV10 is usually too narrow, so it needn't be nearer the real one than the gap without.", "r²SCAN+U+rVV10 can choose the wrong magnetic order, or give one to a crystal that really has none."], "caution": "The crystal's structure or ground state is in some doubt; see the notes after the results.", "structure": {"cell": {"a": 13.664, "b": 8.541, "c": 10.236, "beta": 134.02}, "sites": [["Fe", "4i", 0.0135, 0, 0.6674], ["Zr", "2a", 0, 0, 0], ["I", "4i", 0.2136, 0, 0.679], ["I", "4i", 0.2794, 0, 0.3114], ["I", "8j", 0.0385, 0.2493, 0.8425]], "relaxed_in": "r²SCAN+U+rVV10 (U = 2.5 eV on Fe)", "starting_structure": "a calculated one from the Alexandria database"}, "values": {"mean_charges_e": {"Fe": 1.0, "Zr": 2.03, "I": -0.5}, "charges_of_unlike_sites_e": {"I1": -0.47, "I2": -0.53, "I3": -0.51}, "mean_basin_volumes_Å3": {"Fe": 15.1, "Zr": 14.3, "I": 48.0}}, "ground_state": {"method": "r²SCAN+U+rVV10", "program": "our DFT code", "energy_above_hull_meV_per_atom": 51, "magnetic_order": "antiferromagnetic"}, "notes_on_the_results": {"notes": ["The remaining notes are on the crystal's structure and ground state.", "The crystal's relaxation moved far from the starting structure.", "The ground state's band edges weren't searched for again with spin–orbit coupling, so its gap with that may be too wide."]}, "run_times": {"this_property": ["Our DFT code, r²SCAN+U+rVV10 single point with Bader charges (22 atoms, 50 k-points, spin-polarised): 4.3 min on 16 vCPUs (Intel Xeon)."]}}